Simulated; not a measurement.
{"formula": "V3Ru4Ga", "space_group": "Pmmm", "property": "Bader charges", "method": {"name": "r²SCAN, with Bader's analysis of the density", "program": "our DFT code", "known_error": "In our tests on over 100 crystals, our DFT code's and VASP's mean charges of an element differed by 0.01 e in the median, and by about 0.3 e at most, in perchlorates, where our DFT code's match a calculation with all the electrons."}, "notes": ["Sites are numbered by element in the order of the structure's list, and are given only where an element's atoms differ by 0.05 e or more.", "A Bader charge is not an oxidation state: in a salt it's usually smaller, and in an alloy it also counts how the atoms share the space.", "Our own script averages the atoms' charges, and gives any maximum of the density on a bond between two like atoms of a non-metal or metalloid to those atoms.", "Electrons between the atoms, as in an electride, count as an atom's unless the density has a maximum there.", "The remaining notes are on the crystal's structure and ground state.", "r²SCAN can give a metal moments that are too large, or that the real one lacks, and can choose the wrong order."], "values": {"mean_charges_e": {"V": 1.15, "Ru": -0.96, "Ga": 0.41}, "charges_of_unlike_sites_e": {"Ru1": -1.07, "Ru2": -0.85, "Ru3": -0.97}, "mean_basin_volumes_Å3": {"V": 9.2, "Ru": 17.1, "Ga": 11.2}}, "structure": {"cell": {"a": 3, "b": 4.212, "c": 8.469}, "sites": [["V", "1a", 0, 0, 0], ["V", "2r", 0, 0.5, 0.252], ["Ru", "1f", 0.5, 0.5, 0], ["Ru", "1h", 0.5, 0.5, 0.5], ["Ru", "2s", 0.5, 0, 0.2455], ["Ga", "1c", 0, 0, 0.5]], "relaxed_in": "r²SCAN", "starting_structure": "a calculated one from the Alexandria database"}, "ground_state": {"method": "r²SCAN", "program": "our DFT code", "energy_above_hull_meV_per_atom": 42, "magnetic_order": "ferromagnetic"}, "run_times": {"this_property": ["Our DFT code, r²SCAN single point with Bader charges (8 atoms, 768 k-points, spin-polarised): 34 s on 16 vCPUs (AMD EPYC)."]}}